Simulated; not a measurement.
{"formula": "Ti3B4", "space_group": "Immm", "property": "barrier to an atom's migration", "of": {"atom": "B", "mechanism": "vacancy", "path": "the easiest that leads in all three directions"}, "method": {"name": "r²SCAN in a supercell, on paths from nudged elastic bands in the learned potential PET-MAD", "program": "The DFT code, with UPET 0.3.1 and ASE 3.30 for the paths"}, "notes": ["The barrier is the least energy, above the lowest form of one isolated vacancy, at which the hops that were found join into one network in three directions. The energy to make the vacancy, its binding to other defects, and zero-point motion are left out.", "The supercell has 63 atoms and repeats every 9.1 Å, with the crystal's lattice held. The vacancy is neutral, since the crystal is a metal.", "The potential's own figures and the size corrections come from structures that the learned potential PET-MAD relaxed and DFT didn't. The potential was trained on r²SCAN.", "Each energy has its own size correction, for the strain between the defect and its periodic copies, which the potential finds in a cell of 315 atoms.", "An element's sites are numbered in the order in which the structure lists them.", "The search follows a limited number of forms and hops, and can miss a lower path.", "Fixed settings of the search for hops, unless a run says otherwise: BFGS relaxes the defect's forms to 0.015 eV/Å or for 150 steps, whichever comes first. Each hop is first relaxed halfway along, in up to 5 of the roomiest ways past the atoms in between. Only hops that may bear on a barrier, and a few more, get a band, by one of those ways. Another way gets one only if its middle lies below that band's top, so a lower way can be missed. A band starts with 5 to 9 images between its ends, and has springs of 1 eV/Å² and the improved tangent. FIRE moves it to 0.3 eV/Å or for 25 steps, and then, with its top image climbing and looser limits for the others, to 0.04 eV/Å or for 80 steps. A band that passes a resting place is split there. A top image that hasn't settled is then moved on its own, by BFGS. A hop is given up if its ends relax to other places, if over 0.12 eV/Å is left on its top image, or if an atom jumps over 2.2 Å between images. In a larger cell BFGS relaxes each form and saddle to 0.01 eV/Å or for 110 steps, with a saddle kept from moving along its band. Any band still running 120 minutes into the search is stopped, and so is any relaxation at 180 minutes.", "Fixed settings of DFT's correction of a hop: it takes up to 10 quasi-Newton steps, which start from the potential's force constants and move no atom over 0.2 Å. They end once the next is predicted to change the energy by under 0.02 eV, or 0.06 after the last that is allowed, and that change is added. A saddle whose first forces reach 0.15 eV/Å (rms) is also tested by a step off it, if any step is left."], "caution": "Some of these results are doubtful; see the notes after them.", "structure": {"cell": {"a": 3.033, "b": 3.256, "c": 13.721}, "sites": [["Ti", "2a", 0, 0, 0], ["Ti", "4j", 0.5, 0, 0.1852], ["B", "4i", 0, 0, 0.4357], ["B", "4j", 0.5, 0, 0.3683]], "relaxed_in": "r²SCAN", "starting_structure": "a calculated one from the Materials Project"}, "values": {"barrier_in_all_three_directions_eV": 6.25, "hops_calculated_in_DFT": [{"between": "B1 and B2", "length_Å": 4.48, "direction": "in the bc plane", "saddle_above_the_lowest_form_eV": 6.25}], "energy_above_the_lowest_form_eV": {"B1": 0.0, "B2": 0.05}, "neighbours_of_the_moving_atom": {"at_the_limiting_saddle": "1 B at 1.58 Å and 3 Ti at 1.91 to 2.00 Å", "nearest_other_atom_there": "B at 2.43 Å", "nearest_B_there_had_they_not_moved": "1.44 Å", "nearest_B_when_it_is_on_its_lattice_site": "2 at 1.78 Å"}, "size_correction_in_the_barrier_eV": -0.12, "by_the_learned_potential_alone": {"barrier_in_all_three_directions_eV": 5.78, "energies_along_the_limiting_hop_without_size_correction_eV": [0.0, 1.6, 4.78, 5.55, 5.18, 4.85, 5.4, 5.9, 5.3, 4.57, 5.39, 4.49, 2.83, 0.03], "limiting_hop_bows_by_Å": 1.7}}, "ground_state": {"method": "r²SCAN", "program": "dft", "energy_above_hull_meV_per_atom": 0, "magnetic_order": "none"}, "notes_on_the_results": {"notes": ["As the potential relaxes it, without DFT, the vacancy is lowest at B1. It is 0.03 eV higher at B2.", "The path also needs 2 other kinds of hop, with lower saddles, which this calculation left to the potential.", "In the potential, and before any correction for the cell's size, the limiting hop has a resting place on the way, 1.33 eV below the saddle.", "On the potential's vacancy and saddle, r²SCAN found forces of 0.17 eV/Å (rms). Relaxing them in r²SCAN moved atoms by up to 0.12 Å. That took 1 step for the vacancy and 1 step for the saddle.", "Of 16 candidate hops, the potential has a finished band for 6. With no correction for the cell's size, it has the limiting hop's top at 5.90 eV. The lowest hops that this calculation left to the potential are one from B1 to B1, of 1.77 Å along c, with its top at 1.67 eV; one from B1 to B2, of 1.78 Å in the ac plane, at 1.80 eV; one from B2 to B2, of 4.45 Å along ⟨110⟩, at 5.71 eV by a path that bows 2.1 Å.", "The easiest path, which crosses the crystal along a, takes 1.68 eV, by a calculation that rests partly on structures which only the potential relaxed.", "The potential's own barrier is rough, as any over 3 eV is, since a potential learns few cells that are so squeezed.", "In the supercell the potential has 1.80 eV for the saddle that limits its own easiest path, and on the same structures, with no atom moved, a second potential, PET-OMat, has 1.68 eV."]}, "run_times": {"this_property": ["The learned potential PET-MAD, relaxations and nudged elastic bands for a vacancy's hops, then single points of the smaller cell in PET-OMat (62 atoms, at least 6 paths, minima and saddles relaxed again with 314 atoms): 26 min on 16 vCPUs (AMD EPYC).", "The learned potential PET-MAD, finite-difference Hessian to precondition DFT's steps, 3 runs (62 atoms): 48 to 59 s each on 4 vCPUs (AMD EPYC), summing to 2.6 min.", "r²SCAN single point, 7 runs (62 atoms, 108 k-points): 51 s to 2.1 min each on 16 vCPUs (AMD EPYC), summing to 9.4 min.", "Together these used 9.5 vCPU-hours."]}}